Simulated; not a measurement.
{"material": "I4/mcm Ir₃Si(101) on Fm-3m Pt(100)", "family": "joints between two conductors", "design": {"substrate": "Pt", "film": "Ir3Si", "fit": 1}, "method": "One abrupt interface between two stoichiometric slabs in vacuum, at 0 K, with the film strained to the substrate. Indices are on the axes of each space group's standard setting. Each crystal was relaxed beforehand in r²SCAN+rVV10 in VASP. The learned potential PET-MAD ranked its faces and endings, and with D3 chose the arrangement, and but for magnetic metals and some other magnets set the film's thinning and inner displacements and each slab's far face, which DFT holds as they are. r²SCAN+rVV10 in our DFT code (PAW, 480 eV, dipole correction) relaxed up to 6 Å on each side of the interface, and the same atoms of each slab alone, for up to three pairs of endings. The values are those of the pair with the highest work of separation less the cost of its two cuts, which is the potential's less what the bare slabs gain in DFT.", "check_against_measurements": {"summary": "The works were compared with published values for 30 pairs. The 6 pairs of solid elements, whose values rest on estimated surface energies, were 0.27 J/m² off (root mean square), but the 24 of a metal on a carbide, nitride or boride, mostly measured as liquid drops and then raised by 28% (the median by which the solid metals' calculated surface energies exceed their liquids' measured surface tensions), were 1.3 J/m² too high on average, and their differences hardly beat predicting none (1.15 against 1.26 J/m²). The work functions of 41 faces, nearly all of elements, were 0.31 eV off, and 0.11 eV too low on average. Works between other compounds, and the distance, are unchecked. About a fifth of the library was added after this comparison: most of its magnets, ordered alloys and semimetals, every crystal of over 24 atoms, and those with Pr, Nd or a noble gas.", "properties": {"work of separation": {"bar": "missed, with an error in a change of 1.18 J/m², against a bar of 0.45 and 1.44 for predicting no change", "least_change_taken_as_resolved": "1.45 J/m²"}, "contact potential": {"bar": "missed, with an error in a change of 0.41 eV, against a bar of 0.30 and 0.82 for predicting no change", "least_change_taken_as_resolved": "0.45 eV"}}}, "warnings": ["Nothing tests how far the two crystals would react in time, or whether this interface could be grown. Other faces, endings or oxygen contents can give very different values."], "substrate": {"formula": "Pt", "space_group": "Fm-3m", "lattice_lengths_A": [3.935, 3.935, 3.935], "face": "(100)", "cells_in_the_ending": 1, "outer_planes_before_relaxing": "Pt, Pt at 2.0 Å", "bare_work_function_eV": 5.82}, "film": {"formula": "Ir3Si", "space_group": "I4/mcm", "lattice_lengths_A": [5.228, 5.228, 7.962], "face": "(101)", "cells_in_the_ending": 1, "outer_planes_before_relaxing": "Ir₂Si, Ir at 0.6 Å, Ir₂Si at 2.4 Å, Ir at 2.8 Å", "on_the_relaxed_bare_face": "each element's outermost atom lies at a depth of 0.0 Å for Ir and 0.0 Å for Si", "note": "The lattice lengths are the unstrained crystal's, and the bare levels the strained film's.", "bare_work_function_eV": 5.11}, "fit": "3 cells of Ir₃Si(101) on 10 of Pt(100), with [1-1-1] along [011], in 77.4 Å² and 132 atoms; the film is strained by +4.2% and −0.5% in the plane and −1.4% along its normal", "values": {"work_of_separation_J_per_m2": 4.76, "shortest_distance_across_A": 2.34, "contact_potential_eV": -0.71}, "standard_errors": {}, "definitions": {"work_of_separation_J_per_m2": "The energy to part the interface into two relaxed slabs, with the film still strained.", "shortest_distance_across_A": "The shortest distance between an atom of the substrate and one of the film.", "contact_potential_eV": "The film's work function less the substrate's, on the bare faces that join."}, "search": ["the learned potential PET-MAD, with D3's dispersion, relaxed 32 placings, and has a work of separation of 4.70 J/m² for this one", "Ir₃Si ends, before relaxing and in one cell of its face, in Ir₂Si, Ir at 0.6 Å, Ir₂Si at 2.4 Å, Ir at 2.8 Å"], "other_endings": [], "bonding": "shortest distance across 2.34 Å (Si–Pt, the film's atom first); contacts within 1.17 times their covalent radii and 0.7 Å of both atoms' shortest: Si–Pt 7.7 per nm² at 2.34–2.83 Å, Ir–Pt 32.3 per nm² at 2.55–3.13 Å", "structure": {"cell_A": [[-5.566, 0.0, 0.0], [-2.783, -13.914, 0.0], [0.0, 0.0, 35.84]], "symbols": "Pt Pt Pt Pt Pt Pt Pt Pt Pt Pt Pt Pt Pt Pt Pt Pt Pt Pt Pt Pt Pt Pt Pt Pt Pt Pt Pt Pt Pt Pt Pt Pt Pt Pt Pt Pt Pt Pt Pt Pt Pt Pt Pt Pt Pt Pt Pt Pt Pt Pt Pt Pt Pt Pt Pt Pt Pt Pt Pt Pt Ir Ir Si Ir Ir Ir Si Ir Ir Ir Si Ir Ir Ir Si Ir Ir Ir Si Ir Ir Ir Si Ir Ir Ir Si Ir Ir Ir Si Ir Ir Ir Si Ir Ir Ir Si Ir Ir Ir Si Ir Ir Ir Si Ir Ir Ir Si Ir Ir Ir Si Ir Ir Ir Si Ir Ir Ir Si Ir Ir Ir Si Ir Ir Ir Si Ir", "substrate_atoms": 60, "positions_from_the_learned_potential_A": [[-4.17, -9.74, 6.5], [-5.57, -11.13, 8.42], [-4.18, -9.74, 10.38], [-5.58, -11.14, 12.36], [-4.22, -9.75, 14.31], [-6.58, -11.07, 16.61], [-4.17, -6.95, 6.5], [-5.57, -8.35, 8.42], [-4.18, -6.96, 10.38], [-5.56, -8.34, 12.32], [-4.18, -6.93, 14.31], [-5.54, -8.27, 16.23], [-4.17, -4.17, 6.5], [-5.57, -5.57, 8.42], [-4.18, -4.17, 10.38], [-5.57, -5.55, 12.34], [-4.17, -4.16, 14.28], [-5.56, -5.52, 16.33], [-4.17, -1.39, 6.5], [-5.57, -2.78, 8.42], [-4.18, -1.39, 10.38], [-5.57, -2.77, 12.32], [-4.16, -1.39, 14.3], [-5.65, -2.78, 16.41], [-6.96, -9.74, 6.5], [-2.78, -11.13, 8.42], [-6.96, -9.74, 10.38], [-2.8, -11.14, 12.37], [-6.99, -9.75, 14.3], [-3.75, -11.07, 16.58], [-6.96, -6.95, 6.5], [-2.78, -8.35, 8.42], [-1.39, -6.96, 10.38], [-2.78, -8.34, 12.32], [-1.39, -6.95, 14.32], [-2.81, -8.34, 16.22], [-1.39, -4.17, 6.5], [-2.78, -5.57, 8.42], [-1.39, -4.17, 10.38], [-2.78, -5.58, 12.33], [-1.38, -4.18, 14.29], [-2.78, -5.58, 16.34], [-1.39, -1.39, 6.5], [-2.78, -2.78, 8.42], [-1.39, -1.39, 10.38], [-2.78, -2.78, 12.34], [-1.38, -1.41, 14.33], [-2.81, -2.81, 16.27], [-4.17, -12.52, 6.5], [-2.78, -0.0, 8.42], [-4.18, -12.52, 10.38], [-5.55, -13.91, 12.33], [-4.19, -12.51, 14.35], [-2.73, -0.07, 16.25], [-6.96, -12.52, 6.5], [-0.0, -0.0, 8.42], [-6.96, -12.52, 10.38], [-5.55, -0.01, 12.34], [-6.96, -12.5, 14.33], [-5.5, -0.06, 16.23], [-4.54, -1.43, 29.34], [-1.84, -0.93, 29.17], [-3.34, -3.47, 29.31], [-0.87, -3.5, 28.97], [-2.86, -4.69, 27.31], [-4.54, -2.57, 27.0], [-6.02, -5.02, 27.16], [-1.73, -2.25, 26.78], [-4.51, -4.61, 25.24], [-1.67, -4.26, 24.94], [-5.73, -1.8, 24.97], [-3.32, -2.13, 24.61], [-5.41, -3.27, 23.12], [-1.51, -1.14, 22.74], [-2.97, -3.58, 22.75], [-4.24, -0.84, 22.46], [-1.43, -3.18, 20.88], [-4.21, -2.9, 20.67], [-5.49, -5.04, 20.61], [-0.28, -0.74, 20.31], [-2.4, -1.88, 18.77], [-1.33, -4.42, 18.42], [-4.9, -1.81, 18.41], [-4.12, -4.08, 18.24], [-1.76, -6.07, 29.34], [-4.62, -5.57, 29.17], [-6.12, -8.11, 29.31], [-3.65, -8.14, 28.97], [-5.64, -9.33, 27.31], [-1.76, -7.21, 27.0], [-3.24, -9.65, 27.16], [-4.52, -6.88, 26.78], [-7.3, -9.25, 25.24], [-4.45, -8.9, 24.94], [-2.95, -6.44, 24.97], [-6.11, -6.77, 24.61], [-2.63, -7.91, 23.12], [-4.28, -5.75, 22.74], [-5.77, -8.22, 22.76], [-1.46, -5.44, 22.47], [-4.22, -7.81, 20.93], [-6.97, -7.51, 20.7], [-2.7, -9.64, 20.73], [-3.05, -5.39, 20.3], [-5.18, -6.55, 18.79], [-4.11, -9.02, 18.47], [-2.65, -6.75, 18.38], [-6.9, -8.74, 18.34], [-4.54, -10.71, 29.34], [-7.4, -10.2, 29.17], [-3.34, -12.74, 29.31], [-6.43, -12.77, 28.97], [-0.08, -0.05, 27.31], [-4.54, -11.85, 27.0], [-3.24, -0.38, 27.16], [-7.3, -11.52, 26.78], [-4.51, -13.89, 25.24], [-7.23, -13.54, 24.94], [-5.73, -11.08, 24.97], [-3.32, -11.41, 24.61], [-5.41, -12.54, 23.12], [-7.07, -10.41, 22.8], [-2.98, -12.91, 22.79], [-4.26, -10.09, 22.52], [-6.99, -12.45, 20.98], [-4.19, -12.15, 20.74], [-2.69, -0.38, 20.63], [-5.86, -10.01, 20.4], [-2.43, -11.13, 18.92], [-6.81, -13.5, 18.49], [-5.23, -11.23, 18.5], [-4.07, -13.25, 18.31]], "relaxed_positions_A": [[-4.17, -9.74, 6.5], [-5.57, -11.13, 8.42], [-4.18, -9.74, 10.38], [-5.57, -11.14, 12.35], [-4.2, -9.76, 14.3], [-6.64, -11.07, 16.64], [-4.17, -6.95, 6.5], [-5.57, -8.35, 8.42], [-4.18, -6.96, 10.38], [-5.56, -8.36, 12.32], [-4.17, -6.94, 14.27], [-5.53, -8.24, 16.24], [-4.17, -4.17, 6.5], [-5.57, -5.57, 8.42], [-4.18, -4.17, 10.38], [-5.56, -5.56, 12.32], [-4.17, -4.17, 14.27], [-5.54, -5.52, 16.33], [-4.17, -1.39, 6.5], [-5.57, -2.78, 8.42], [-4.18, -1.39, 10.38], [-5.56, -2.77, 12.31], [-4.15, -1.4, 14.3], [-5.61, -2.79, 16.39], [-6.96, -9.74, 6.5], [-2.78, -11.13, 8.42], [-6.96, -9.74, 10.38], [-2.79, -11.14, 12.35], [-6.97, -9.76, 14.31], [-3.8, -11.05, 16.61], [-6.96, -6.95, 6.5], [-2.78, -8.35, 8.42], [-1.39, -6.96, 10.38], [-2.77, -8.36, 12.33], [-1.37, -6.95, 14.3], [-2.81, -8.31, 16.22], [-1.39, -4.17, 6.5], [-2.78, -5.57, 8.42], [-1.39, -4.17, 10.38], [-2.78, -5.58, 12.32], [-1.37, -4.18, 14.27], [-2.77, -5.59, 16.32], [-1.39, -1.39, 6.5], [-2.78, -2.78, 8.42], [-1.39, -1.39, 10.38], [-2.77, -2.78, 12.33], [-1.37, -1.41, 14.29], [-2.76, -2.83, 16.28], [-4.17, -12.52, 6.5], [-2.78, -0.0, 8.42], [-4.18, -12.52, 10.38], [-5.55, -13.9, 12.34], [-4.17, -12.5, 14.36], [-2.73, -0.09, 16.25], [-6.96, -12.52, 6.5], [-0.0, -0.0, 8.42], [-6.96, -12.52, 10.38], [-5.55, 0.01, 12.34], [-6.94, -12.5, 14.34], [-5.5, -0.08, 16.25], [-4.55, -1.45, 29.36], [-1.85, -0.95, 29.19], [-3.35, -3.49, 29.33], [-0.88, -3.52, 28.99], [-2.87, -4.71, 27.33], [-4.55, -2.59, 27.02], [-6.03, -5.04, 27.18], [-1.74, -2.27, 26.8], [-4.52, -4.63, 25.26], [-1.68, -4.28, 24.96], [-5.74, -1.82, 24.99], [-3.33, -2.15, 24.63], [-5.42, -3.29, 23.14], [-1.53, -1.18, 22.78], [-3.01, -3.59, 22.75], [-4.28, -0.85, 22.48], [-1.47, -3.21, 20.91], [-4.26, -2.89, 20.66], [-5.52, -5.03, 20.67], [-0.37, -0.74, 20.32], [-2.42, -1.87, 18.81], [-1.38, -4.41, 18.39], [-4.95, -1.8, 18.43], [-4.12, -4.05, 18.24], [-1.77, -6.09, 29.36], [-4.63, -5.59, 29.19], [-6.13, -8.13, 29.33], [-3.66, -8.16, 28.99], [-5.65, -9.35, 27.33], [-1.77, -7.23, 27.02], [-3.25, -9.67, 27.18], [-4.53, -6.9, 26.8], [-7.31, -9.27, 25.26], [-4.46, -8.92, 24.96], [-2.96, -6.46, 24.99], [-6.12, -6.79, 24.63], [-2.64, -7.93, 23.14], [-4.31, -5.8, 22.78], [-5.8, -8.23, 22.77], [-1.5, -5.46, 22.49], [-4.25, -7.83, 20.95], [-7.02, -7.5, 20.7], [-2.72, -9.64, 20.8], [-3.12, -5.39, 20.33], [-5.22, -6.51, 18.83], [-4.16, -9.0, 18.45], [-2.69, -6.72, 18.41], [-6.91, -8.71, 18.33], [-4.55, -10.73, 29.36], [-7.41, -10.22, 29.19], [-3.35, -12.76, 29.33], [-6.44, -12.79, 28.99], [-0.09, -0.07, 27.33], [-4.55, -11.87, 27.02], [-3.25, -0.4, 27.18], [-7.31, -11.54, 26.8], [-4.52, -13.91, 25.26], [-7.24, -13.56, 24.96], [-5.74, -11.1, 24.99], [-3.33, -11.43, 24.63], [-5.42, -12.56, 23.14], [-7.1, -10.44, 22.83], [-3.02, -12.93, 22.81], [-4.3, -10.1, 22.53], [-7.05, -12.46, 21.0], [-4.24, -12.14, 20.73], [-2.74, -0.38, 20.67], [-5.93, -10.0, 20.42], [-2.47, -11.11, 18.96], [-6.83, -13.49, 18.5], [-5.27, -11.21, 18.54], [-4.1, -13.24, 18.3]], "largest_force_eV_per_A": 0.025}, "run_times": ["structure search with the learned potential PET-MAD and D3 (132 atoms): 227 s on 16 vCPUs (AMD EPYC).", "r²SCAN+rVV10 relaxation of a slab in our DFT code, 3 runs (60 to 132 atoms): 211 to 881 s each on 16 vCPUs (Intel Xeon).", "r²SCAN+rVV10 single point of a slab in our DFT code, 3 runs (60 to 132 atoms): 136 to 329 s each on 16 vCPUs (Intel Xeon)."]}